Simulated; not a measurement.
{"formula": "SrAu4Cd2", "space_group": "I4/mmm", "property": "Bader charges", "method": {"name": "r²SCAN, with Bader's analysis of the density", "program": "our DFT code", "known_error": "In our tests on over 100 crystals, our DFT code's and VASP's mean charges of an element differed by 0.01 e in the median, and by about 0.3 e at most, in perchlorates, where our DFT code's match a calculation with all the electrons."}, "notes": ["A Bader charge is not an oxidation state: in a salt it's usually smaller, and in an alloy it also counts how the atoms share the space.", "Our own script averages the atoms' charges, and gives any maximum of the density on a bond between two like atoms of a non-metal or metalloid to those atoms.", "Electrons between the atoms, as in an electride, count as an atom's unless the density has a maximum there.", "The values leave out spin–orbit coupling."], "structure": {"cell": {"a": 7.252, "c": 5.608}, "sites": [["Sr", "2a", 0, 0, 0], ["Au", "8h", 0.3058, 0.3058, 0], ["Cd", "4d", 0, 0.5, 0.25]], "relaxed_in": "r²SCAN", "starting_structure": "a calculated one from the Materials Cloud three-dimensional crystals database, as copied in the data set Massive Atomic Diversity"}, "values": {"mean_charges_e": {"Sr": 1.47, "Au": -0.6, "Cd": 0.47}, "mean_basin_volumes_Å3": {"Sr": 17.8, "Au": 23.8, "Cd": 17.3}}, "ground_state": {"method": "r²SCAN", "program": "our DFT code", "energy_above_hull_meV_per_atom": 0, "magnetic_order": "none"}, "run_times": {"this_property": ["Our DFT code, r²SCAN single point with Bader charges (7 atoms, 9×9×9 k-mesh): 21 s on 4 vCPUs (AMD EPYC)."]}}